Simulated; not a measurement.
{"step": "Ru(MeCp)2* → Ru(cyclo[C(CH2)CHCHCHCH])(MeCp)* + H*", "abbreviations": {"MeCp": "methylcyclopentadienyl, C6H7"}, "face": "Ru(0001)", "about": "Part of a network of reactions for the thermal atomic layer deposition of Ru on itself. The slab was cut from the crystal at rev-vdW-DF2's lattice (a = 2.711, c = 4.276 Å), and is 6.4 Å thick, with its lowest 50% of atoms held. In rev-vdW-DF2's tests of this slab with Cl, CO and an adatom, a finer k-mesh than the energies' moved an energy of adsorption by up to 0.01 eV (0.5%), a wider cell (where the site was the same) by 0.01 eV (0.6%), and more held layers by 0.07 eV (3.3%), where the percentages are of those energies' mean size.", "method": "Plane-wave PAW DFT in our DFT code. rev-vdW-DF2 made the structures and vibrations, from starts that learned potentials proposed, and r²SCAN+rVV10, optB88-vdW and RPBE are single points on those structures. optB88-vdW is close kin to rev-vdW-DF2, so their agreement shows little, and RPBE has no dispersion, so it binds large fragments too weakly. A star marks what is adsorbed. Each fragment is alone in its cell on a clean face, where a film that grows is crowded and rough. Energies are electronic, with no zero-point energy unless they say so. The slab is Ru100, with its lowest 50 atoms held, in a cell of 1.59 nm² by 27.5 Å, with a dipole correction. Its k-mesh is 2×2 shifted for structures and 3×3 shifted for energies, which are extrapolated from a Gaussian smearing of 0.2 eV. Each energy had a search for lower electronic states. rev-vdW-DF2's also tested for a magnet, and the other methods have spin only where it found one. Wavenumbers are with the slab held still, so by the reduced mass the stretch of a bond to one of its atoms is too low, by up to about half where that atom is much the lighter. Reactants and products are each at their lowest found, and apart, from runs that aren't among those timed here. For a metal complex that any cycle doses, a whole silane, H2, O2, O3 and N2O, that is only among the forms in which it lands from the gas. Free molecules and solids were relaxed in rev-vdW-DF2 too, in cells and meshes of their own, and each method has one cutoff for them and the slab. Atoms count as bonded within 1.22 times the sum of their covalent radii plus 0.1 Å, and hollows of different stacking aren't told apart.", "search": "The learned potential PET-MAD began 18 scans and 40 guesses with the bonds half made, and refined the lowest, which it also tried at 24 other places. Another learned potential climbed from 32 copies of the lowest tops. DFT tried 1 of the lowest paths, and a lower one may exist. Moves between sites and conformers are taken to be faster than the step. One calculator jumped between all these structures, which is the likely cause of any warning on its trajectory's energy.", "known_errors": ["Against 15 barriers of small molecules on Ru, Rh, Ir and NiAl, derived from measurements (three are those of functionals that match molecular beams, one of them RPBE), the mean absolute error was 0.41 eV (46% of the mean size) in rev-vdW-DF2, 0.50 (55%) in r²SCAN+rVV10, 0.35 (39%) in optB88-vdW and 0.16 (18%) in RPBE. On average rev-vdW-DF2 put the 7 from the gas 0.56 eV (77%) too low, the 5 splittings on the surface 0.29 eV (31%) too low and the 3 recombinations 0.28 eV (22%) too high. In rev-vdW-DF2, 29 differences between them of over 0.2 eV (0.87 on average) were 58% off, and 86% had the right sign. So rev-vdW-DF2 missed our pass mark (0.2 eV and 25%, with differences under 50% off and 85% right in sign). RPBE met it. Trends between faces are barely tested. No measured case had a halogen, a precursor or a large ligand, or was on Mo or a silicide.", "In all 26 whole reactions that were checked against tabulated enthalpies (of metal halides, carbonyls and RuO₄), all four methods put the way from the gaseous precursor to the film too far uphill, by a mean 1.6 to 1.9 eV a molecule (47% to 57% of the mean size). Their spread doesn't show this error, and how it's shared among the steps is unknown.", "A random 162 steps were searched again on PET-MAD alone, about three times as hard and from another seed. In rev-vdW-DF2 its top was over 0.1 eV lower (about 14% of a typical barrier) in 24, and that much higher in 11. Only 10 of the lower ones were converged saddles that lead to the products, and those were at most 0.5 eV lower.", "As a test of the program alone, VASP made r²SCAN+rVV10 single points on the same structures for 1099 steps of smaller fragments without spin. Its barriers differed from our DFT code's by a mean 0.004 eV (0.6% of their mean size), and by at most 0.03."], "outcome": "The top is a saddle that was converged on DFT's forces, with a negative curvature along its mode. DFT relaxations from its two sides gave the structures before and after it. Those could stop at 0.05 eV/Å, so either may be a shelf and no true minimum.", "top_above_the_reactants_eV": {"rev-vdW-DF2": 0.43, "r²SCAN+rVV10": 0.41, "optB88-vdW": 0.55, "RPBE": 0.7, "range": "0.29 eV, 56% of their mean size (0.14 eV without RPBE)"}, "top_above_the_free_molecule_eV": {"rev-vdW-DF2": -0.86, "r²SCAN+rVV10": -1.23, "optB88-vdW": -0.72, "RPBE": 1.19, "range": "2.42 eV, 242% of their mean size (0.51 eV without RPBE)", "signs": "differ, but only by RPBE's"}, "reaction_energy_eV": {"rev-vdW-DF2": -1.96, "r²SCAN+rVV10": -2.13, "optB88-vdW": -1.8, "RPBE": -0.96, "range": "1.17 eV, 68% of their mean size (0.33 eV without RPBE)", "signs": "agree"}, "rates": {"about": "By transition-state theory, at kT/h over the highest in free energy of the top and the two sides, with no tunnelling, diffusion or count of equivalent paths. Where two fragments meet, a constant is per site, and is to be multiplied by both coverages. The adsorbate's atoms vibrate harmonically on a rigid slab, with imaginary modes and those under 50 cm⁻¹ raised to that, which understates the entropy of what is loosely bound.", "°C": [200, 300, 400], "forward": {"rev-vdW-DF2_zero_point_change_to_the_top_eV": -0.14, "rev-vdW-DF2_prefactor_over_the_top_at_300_°C_per_s": "1.1e+13", "log10_rate_constant_per_s": {"rev-vdW-DF2": [9.8, 10.5, 10.9], "r²SCAN+rVV10": [10.1, 10.7, 11.1], "optB88-vdW": [8.6, 9.5, 10.1], "RPBE": [7.0, 8.1, 8.9], "range": [3.1, 2.6, 2.2], "range_without_RPBE": [1.5, 1.2, 1.0]}}, "backward": {"rev-vdW-DF2_zero_point_change_to_the_top_eV": 0.03, "rev-vdW-DF2_prefactor_over_the_top_at_300_°C_per_s": "1.3e+14", "log10_rate_constant_per_s": {"rev-vdW-DF2": [-11.8, -7.2, -4.0], "r²SCAN+rVV10": [-13.3, -8.5, -5.0], "optB88-vdW": [-11.3, -6.8, -3.6], "RPBE": [-4.0, -0.8, 1.5], "range": [9.3, 7.7, 6.5], "range_without_RPBE": [2.0, 1.7, 1.4]}}, "from_the_gas": {"about": "Of an ideal gas that is trapped at every collision, and then either leaves or takes this step, on 15 sites a nm².", "collisions_per_site_and_s_at_10_Pa": [5000.0, 4600.0, 4200.0], "log10_chance_per_collision": {"rev-vdW-DF2": [0.0, 0.0, 0.0], "r²SCAN+rVV10": [0.0, 0.0, 0.0], "optB88-vdW": [0.0, 0.0, 0.0], "RPBE": [-15.6, -13.5, -12.0], "range": [15.6, 13.5, 12.0], "range_without_RPBE": [0.0, 0.0, 0.0]}}}, "in_rev-vdW-DF2": {"apart": {"Ru(MeCp)2*": "C to 1 Ru (×2); C to 2 Ru; H to 1 Ru", "Ru(cyclo[C(CH2)CHCHCHCH])(MeCp)*": "Ru to 3 Ru; C to 1 Ru (×6)", "H*": "H to 3 Ru"}, "along_the_path": {"before": {"eV_against_the_top_on_the_structures_mesh": -0.29, "parting_C15–H18_Å": 1.13, "bonded": "C to 1 Ru (×4)"}, "top": {"eV_against_the_top_on_the_structures_mesh": 0.0, "parting_C15–H18_Å": 1.44, "bonded": "C to 1 Ru (×5); H to 1 Ru"}, "after": {"eV_against_the_top_on_the_structures_mesh": -0.71, "parting_C15–H18_Å": 2.41, "bonded": "C to 1 Ru (×5); H to 3 Ru"}}, "at_the_top": {"bonds_to_the_slab_Å": {"C15–Ru(s)": [2.33], "H18–Ru(s)": [1.69], "C20–Ru(s)": [2.31], "C22–Ru(s)": [2.5], "C24–Ru(s)": [2.51], "C26–Ru(s)": [2.31]}, "own_bonds_Å": {"Ru1–C6": 2.17, "C2–C6": 1.5, "Ru1–C7": 2.17, "C6–C7": 1.44, "Ru1–C9": 2.18, "C7–C9": 1.44, "Ru1–C11": 2.18, "C9–C11": 1.43, "Ru1–C13": 2.17, "C6–C13": 1.44, "C11–C13": 1.44, "Ru1–C19": 2.26, "C15–C19": 1.47, "Ru1–C20": 2.22, "C19–C20": 1.47, "Ru1–C22": 2.2, "C20–C22": 1.47, "Ru1–C24": 2.2, "C22–C24": 1.46, "Ru1–C26": 2.22, "C19–C26": 1.47, "C24–C26": 1.47}, "bader_charge_e": -0.04, "bader_charges_e": {"Ru1": 0.63, "C2": 0.05, "C6": -0.07, "C7": -0.11, "C9": -0.1, "C11": -0.1, "C13": -0.11, "C15": -0.09, "C19": -0.1, "C20": -0.21, "C22": -0.18, "C24": -0.18, "C26": -0.21}, "work_function_eV": {"clean": 5.29, "with_it": 3.86}, "d_band_centre_of_the_bonded_atoms_when_clean_eV": -1.46, "largest_move_of_a_slab_atom_Å": 0.08, "wavenumbers_cm-1": "850i 35 36 46 70 74 82 87 106 141 171 185 231 301 308 319 344 372 403 417 427 471 480 563 579 589 610 626 707 717 747 757 797 812 815 818 832 842 856 876 904 947 949 962 996 1010 1018 1027 1043 1067 1118 1147 1202 1215 1218 1258 1276 1298 1331 1361 1363 1373 1374 1405 1435 1444 1456 1822 2939 2965 2997 3024 3028 3096 3098 3105 3112 3124 3128 3136 3146", "structure_Å": "Ru1 0.00 0.00 4.14; C2 2.31 -1.53 5.87; H3 3.13 -1.00 5.35; H4 2.15 -2.49 5.36; H5 2.65 -1.74 6.90; C6 1.07 -0.71 5.89; C7 -0.28 -1.20 5.92; H8 -0.57 -2.25 5.90; C9 -1.18 -0.08 5.97; H10 -2.27 -0.13 5.99; C11 -0.39 1.11 5.97; H12 -0.77 2.13 5.99; C13 0.99 0.73 5.92; H14 1.84 1.41 5.90; C15 -2.39 1.37 2.40; H16 -3.13 0.76 2.94; H17 -2.25 2.33 2.90; H18 -3.39 1.86 1.50; C19 -1.11 0.64 2.28; C20 -0.94 -0.82 2.30; H21 -1.73 -1.54 2.53; C22 0.50 -1.12 2.31; H23 0.93 -2.11 2.49; C24 1.22 0.14 2.31; H25 2.29 0.28 2.49; C26 0.23 1.23 2.30; H27 0.44 2.27 2.53; Ru(s) -2.56 1.48 0.08; Ru(s) -1.21 -0.91 0.00; Ru(s) 1.52 -0.88 0.04; Ru(s) 0.18 1.50 0.00"}}, "notes": ["Ru(MeCp)2* is taken as it lands from the gas, with no full bond from its Ru to the slab. A form with one may be much lower, and may be the one in which it lands on another face.", "Whatever has over nine atoms other than H is in a wider cell than the rest. Each energy is taken against its own cell's clean slab.", "In RPBE the reactant lies above the free molecule at this structure, so that method's rates here mean little."], "doubts": ["Some of these results are doubtful; see the notes after them."], "notes_on_the_results": {"doubts": ["Ru(cyclo[C(CH2)CHCHCHCH])(MeCp)* has a ring that lies on the slab, and holds its Ru by only one carbon, so it's well on the way to splitting."]}, "run_times": ["a search for a fragment's poses with the learned potential PET-MAD (127 atoms): 1,724 s on 16 vCPUs (Intel Xeon).", "a search for a step's saddles with the learned potential PET-MAD (127 atoms): 1,337 s on 16 vCPUs (Intel Xeon).", "rev-vdW-DF2 search for a saddle and its ends in our DFT code, with the learned potential PET-MAD choosing the steps (127 atoms): 1,266 s on 16 vCPUs (AMD EPYC).", "rev-vdW-DF2 relaxation of a slab in our DFT code (100 atoms): 82 s on 16 vCPUs (AMD EPYC).", "rev-vdW-DF2 single point on a slab in our DFT code, with a search for lower electronic states, 3 runs (100 to 127 atoms): 43 to 2,539 s each on 16 vCPUs (AMD EPYC, Intel Xeon).", "r²SCAN+rVV10 single point on a slab in our DFT code, with a search for lower electronic states, 2 runs (100 to 127 atoms): 330 to 535 s each on 16 vCPUs (AMD EPYC).", "optB88-vdW single point on a slab in our DFT code, with a search for lower electronic states, 2 runs (100 to 127 atoms): 94 to 156 s each on 16 vCPUs (AMD EPYC).", "RPBE single point on a slab in our DFT code, with a search for lower electronic states, 2 runs (100 to 127 atoms): 73 to 138 s each on 16 vCPUs (AMD EPYC).", "searches for saddles and their ends with a learned potential, and not DFT (127 atoms): 6 s on one shared H100.", "rev-vdW-DF2 force constants of an adsorbate by finite differences in our DFT code, 5 runs (127 atoms): 1,531 to 2,199 s each on 16 vCPUs (AMD EPYC, Intel Xeon)."]}